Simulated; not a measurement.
{"material": "amorphous Sc₀.₆Si₀.₄O₁.₇ on GaN", "family": "amorphous insulators on GaN and silicon carbide", "design": {"channel": "GaN", "host": "Sc", "guest": "Si", "share": 0.4, "nitrogen": 0}, "what": "one periodic stack of amorphous Sc₀.₆Si₀.₄O₁.₇ and GaN(0001), with two interfaces", "formula": "Ga120Sc26H18N120O82Si17", "method": "Quenched from the melt with the learned potential PET-MAD, and partly relaxed in r²SCAN with the channel's inner planes held. The barriers use this stack's line-up, HSE06 edges for the channel, and dielectric-dependent PBE0 edges for the vibrating glass. The channel is two mirrored halves, whose backs are capped with hydrogen and face each other across a gap.", "check_against_measurements": {"summary": "Barriers for holes were compared with 18 photoemission values from three groups, mostly of simple oxides on GaN. A change of insulator within one group's values was 0.63 eV off, against 1.03 eV for predicting no change, but among the metal oxides alone it was hardly better than predicting no change. Barriers for electrons failed the same check (1.6 eV off, no better than no change), and oxynitrides, the interface's own dipole and the other properties are unchecked.", "properties": {"barrier for holes": {"bar": "missed, with an error in a change of 0.63 eV, where 0.5 was allowed and predicting no change gives 1.03", "least_change_taken_as_resolved": "0.65 eV"}}, "failed": {"barrier for electrons": "an error in a change of 1.63 eV, against a bar of 0.50 and 1.60 for predicting no change"}}, "known_limit": "Against 12 measured cases on GaN and SiC, ten of this method's conduction edges were within about 0.8 eV, as often high as low. MgO's was about 3 eV too low, and that of an oxide of Al and Ti 1.5 eV too high. So a change in the barrier for electrons between insulators was no better than predicting none.", "caveats": ["By our own rule, a cell is partly crystallised if its cations' strongest Bragg peak is over half a perfect crystal's. Glassy ones have 0.15 to 0.4 of it, and some lie between.", "The hybrid's gaps of these glasses can miss those of real films by about 2 eV either way. Silica's is 9.9 eV against a measured 8.9 (Afanas'ev and Stesmans, 2000), and MgO's barriers on GaN are 2.3 eV for holes and 0.1 for electrons, against a measured 1.2 and 2.8 (Supardan and colleagues, 2019)."], "quench_ps": 13.8, "partly_crystallised": false, "strongest_bragg_peak_of_the_cations": 0.231, "barriers_ev": {"electrons": 2.545, "holes": 1.345}, "r2scan_gap_at_one_k_point_ev": 2.085, "largest_force_left_ev_angstrom": 0.022, "structure_from_learned_potential": {"lattice_angstrom": [[9.567, 5.524, 0.0], [-9.567, 5.524, 0.0], [0.0, 0.0, 45.779]], "sites_fractional": [["Ga", 0.9972, 0.5002, 0.6134], ["Ga", 0.1647, 0.8287, 0.6132], ["Ga", 0.005, 0.0039, 0.6152], ["Ga", 0.1712, 0.3342, 0.6138], ["Ga", 0.3247, 0.6635, 0.6119], ["Ga", 0.3332, 0.166, 0.6112], ["Ga", 0.4967, 0.5059, 0.6137], ["Ga", 0.6663, 0.8351, 0.6123], ["Ga", 0.4968, 0.9963, 0.6133], ["Ga", 0.6607, 0.3374, 0.6101], ["Ga", 0.8325, 0.6722, 0.6135], ["Ga", 0.8271, 0.1651, 0.6141], ["N", 0.16, 0.6643, 0.5976], ["N", 0.331, 0.996, 0.5994], ["N", 0.1667, 0.1665, 0.5986], ["N", 0.3307, 0.5013, 0.5981], ["N", 0.4962, 0.8293, 0.5988], ["N", 0.4945, 0.338, 0.598], ["N", 0.6657, 0.669, 0.5986], ["N", 0.8364, 0.0032, 0.6002], ["N", 0.6626, 0.1678, 0.5989], ["N", 0.8321, 0.5034, 0.5993], ["N", 0.0023, 0.8369, 0.5994], ["N", 0.9981, 0.3313, 0.6013], ["Ga", 0.1658, 0.6665, 0.5557], ["Ga", 0.3329, 0.9988, 0.5563], ["Ga", 0.1661, 0.1664, 0.5563], ["Ga", 0.3332, 0.5, 0.5561], ["Ga", 0.4994, 0.8323, 0.5562], ["Ga", 0.4989, 0.3345, 0.5557], ["Ga", 0.6664, 0.6667, 0.5562], ["Ga", 0.8346, 0.0006, 0.5569], ["Ga", 0.6662, 0.1663, 0.5562], ["Ga", 0.834, 0.5014, 0.5563], ["Ga", 0.0006, 0.8342, 0.5568], ["Ga", 0.0001, 0.333, 0.5572], ["N", 0.0, 0.5, 0.5422], ["N", 0.1667, 0.8333, 0.5422], ["N", 0.0, 0.0, 0.5422], ["N", 0.1667, 0.3333, 0.5422], ["N", 0.3333, 0.6667, 0.5422], ["N", 0.3333, 0.1667, 0.5422], ["N", 0.5, 0.5, 0.5422], ["N", 0.6667, 0.8333, 0.5422], ["N", 0.5, 0.0, 0.5422], ["N", 0.6667, 0.3333, 0.5422], ["N", 0.8333, 0.6667, 0.5422], ["N", 0.8333, 0.1667, 0.5422], ["Ga", 0.0, 0.5, 0.4994], ["Ga", 0.1667, 0.8333, 0.4994], ["Ga", 0.0, 0.0, 0.4994], ["Ga", 0.1667, 0.3333, 0.4994], ["Ga", 0.3333, 0.6667, 0.4994], ["Ga", 0.3333, 0.1667, 0.4994], ["Ga", 0.5, 0.5, 0.4994], ["Ga", 0.6667, 0.8333, 0.4994], ["Ga", 0.5, 0.0, 0.4994], ["Ga", 0.6667, 0.3333, 0.4994], ["Ga", 0.8333, 0.6667, 0.4994], ["Ga", 0.8333, 0.1667, 0.4994], ["N", 0.1667, 0.6667, 0.4854], ["N", 0.3333, 1.0, 0.4854], ["N", 0.1667, 0.1667, 0.4854], ["N", 0.3333, 0.5, 0.4854], ["N", 0.5, 0.8333, 0.4854], ["N", 0.5, 0.3333, 0.4854], ["N", 0.6667, 0.6667, 0.4854], ["N", 0.8333, 1.0, 0.4854], ["N", 0.6667, 0.1667, 0.4854], ["N", 0.8333, 0.5, 0.4854], ["N", 0.0, 0.8333, 0.4854], ["N", 1.0, 0.3333, 0.4854], ["Ga", 0.1667, 0.6667, 0.4427], ["Ga", 0.3333, 1.0, 0.4427], ["Ga", 0.1667, 0.1667, 0.4427], ["Ga", 0.3333, 0.5, 0.4427], ["Ga", 0.5, 0.8333, 0.4427], ["Ga", 0.5, 0.3333, 0.4427], ["Ga", 0.6667, 0.6667, 0.4427], ["Ga", 0.8333, 1.0, 0.4427], ["Ga", 0.6667, 0.1667, 0.4427], ["Ga", 0.8333, 0.5, 0.4427], ["Ga", 0.0, 0.8333, 0.4427], ["Ga", 1.0, 0.3333, 0.4427], ["N", 0.0, 0.5, 0.4287], ["N", 0.1667, 0.8333, 0.4287], ["N", 0.0, 0.0, 0.4287], ["N", 0.1667, 0.3333, 0.4287], ["N", 0.3333, 0.6667, 0.4287], ["N", 0.3333, 0.1667, 0.4287], ["N", 0.5, 0.5, 0.4287], ["N", 0.6667, 0.8333, 0.4287], ["N", 0.5, 0.0, 0.4287], ["N", 0.6667, 0.3333, 0.4287], ["N", 0.8333, 0.6667, 0.4287], ["N", 0.8333, 0.1667, 0.4287], ["Ga", 0.0, 0.5, 0.386], ["Ga", 0.1667, 0.8333, 0.386], ["Ga", 0.0, 0.0, 0.386], ["Ga", 0.1667, 0.3333, 0.386], ["Ga", 0.3333, 0.6667, 0.386], ["Ga", 0.3333, 0.1667, 0.386], ["Ga", 0.5, 0.5, 0.386], ["Ga", 0.6667, 0.8333, 0.386], ["Ga", 0.5, 0.0, 0.386], ["Ga", 0.6667, 0.3333, 0.386], ["Ga", 0.8333, 0.6667, 0.386], ["Ga", 0.8333, 0.1667, 0.386], ["N", 0.1667, 0.6667, 0.372], ["N", 0.3333, 1.0, 0.372], ["N", 0.1667, 0.1667, 0.372], ["N", 0.3333, 0.5, 0.372], ["N", 0.5, 0.8333, 0.372], ["N", 0.5, 0.3333, 0.372], ["N", 0.6667, 0.6667, 0.372], ["N", 0.8333, 1.0, 0.372], ["N", 0.6667, 0.1667, 0.372], ["N", 0.8333, 0.5, 0.372], ["N", 0.0, 0.8333, 0.372], ["N", 1.0, 0.3333, 0.372], ["H", 0.3333, 1.0, 0.3497], ["H", 0.1667, 0.1667, 0.3497], ["H", 0.3333, 0.5, 0.3497], ["H", 0.5, 0.8333, 0.3497], ["H", 0.6667, 0.6667, 0.3497], ["H", 0.6667, 0.1667, 0.3497], ["H", 0.8333, 0.5, 0.3497], ["H", 0.0, 0.8333, 0.3497], ["H", 1.0, 0.3333, 0.3497], ["Ga", 0.0043, 0.4946, 0.0009], ["Ga", 0.1663, 0.8292, 0.998], ["Ga", 0.9954, 0.9925, 0.9983], ["Ga", 0.1688, 0.3319, 0.0008], ["Ga", 0.3398, 0.6681, 0.9996], ["Ga", 0.3337, 0.1628, 0.0002], ["Ga", 0.4998, 0.4956, 0.9976], ["Ga", 0.6725, 0.83, 0.0009], ["Ga", 0.5028, 0.9999, 0.0015], ["Ga", 0.667, 0.3319, 0.0037], ["Ga", 0.8325, 0.66, 0.0026], ["Ga", 0.8365, 0.1657, 0.0017], ["N", 0.1696, 0.665, 0.0132], ["N", 0.3316, 0.9952, 0.0138], ["N", 0.1648, 0.1607, 0.0122], ["N", 0.336, 0.4987, 0.0133], ["N", 0.5074, 0.8358, 0.0144], ["N", 0.4967, 0.331, 0.0147], ["N", 0.6638, 0.658, 0.0147], ["N", 0.8358, 0.9984, 0.0145], ["N", 0.669, 0.1649, 0.0151], ["N", 0.8378, 0.496, 0.0146], ["N", 0.0012, 0.8294, 0.014], ["N", 0.0043, 0.3319, 0.0157], ["Ga", 0.1674, 0.6671, 0.0562], ["Ga", 0.3326, 0.999, 0.0565], ["Ga", 0.166, 0.1654, 0.056], ["Ga", 0.3343, 0.5002, 0.0562], ["Ga", 0.5013, 0.8338, 0.0568], ["Ga", 0.4987, 0.3337, 0.057], ["Ga", 0.6654, 0.6649, 0.0569], ["Ga", 0.834, 0.9995, 0.0568], ["Ga", 0.667, 0.1659, 0.0574], ["Ga", 0.8345, 0.4998, 0.0574], ["Ga", 0.0011, 0.8336, 0.0564], ["Ga", 0.0009, 0.3335, 0.0575], ["N", 0.0, 0.5, 0.0707], ["N", 0.1667, 0.8333, 0.0707], ["N", 0.0, 0.0, 0.0707], ["N", 0.1667, 0.3333, 0.0707], ["N", 0.3333, 0.6667, 0.0707], ["N", 0.3333, 0.1667, 0.0707], ["N", 0.5, 0.5, 0.0707], ["N", 0.6667, 0.8333, 0.0707], ["N", 0.5, 0.0, 0.0707], ["N", 0.6667, 0.3333, 0.0707], ["N", 0.8333, 0.6667, 0.0707], ["N", 0.8333, 0.1667, 0.0707], ["Ga", 0.0, 0.5, 0.1135], ["Ga", 0.1667, 0.8333, 0.1135], ["Ga", 0.0, 0.0, 0.1135], ["Ga", 0.1667, 0.3333, 0.1135], ["Ga", 0.3333, 0.6667, 0.1135], ["Ga", 0.3333, 0.1667, 0.1135], ["Ga", 0.5, 0.5, 0.1135], ["Ga", 0.6667, 0.8333, 0.1135], ["Ga", 0.5, 0.0, 0.1135], ["Ga", 0.6667, 0.3333, 0.1135], ["Ga", 0.8333, 0.6667, 0.1135], ["Ga", 0.8333, 0.1667, 0.1135], ["N", 0.1667, 0.6667, 0.1274], ["N", 0.3333, 1.0, 0.1274], ["N", 0.1667, 0.1667, 0.1274], ["N", 0.3333, 0.5, 0.1274], ["N", 0.5, 0.8333, 0.1274], ["N", 0.5, 0.3333, 0.1274], ["N", 0.6667, 0.6667, 0.1274], ["N", 0.8333, 1.0, 0.1274], ["N", 0.6667, 0.1667, 0.1274], ["N", 0.8333, 0.5, 0.1274], ["N", 0.0, 0.8333, 0.1274], ["N", 1.0, 0.3333, 0.1274], ["Ga", 0.1667, 0.6667, 0.1702], ["Ga", 0.3333, 1.0, 0.1702], ["Ga", 0.1667, 0.1667, 0.1702], ["Ga", 0.3333, 0.5, 0.1702], ["Ga", 0.5, 0.8333, 0.1702], ["Ga", 0.5, 0.3333, 0.1702], ["Ga", 0.6667, 0.6667, 0.1702], ["Ga", 0.8333, 1.0, 0.1702], ["Ga", 0.6667, 0.1667, 0.1702], ["Ga", 0.8333, 0.5, 0.1702], ["Ga", 0.0, 0.8333, 0.1702], ["Ga", 1.0, 0.3333, 0.1702], ["N", 0.0, 0.5, 0.1842], ["N", 0.1667, 0.8333, 0.1842], ["N", 0.0, 0.0, 0.1842], ["N", 0.1667, 0.3333, 0.1842], ["N", 0.3333, 0.6667, 0.1842], ["N", 0.3333, 0.1667, 0.1842], ["N", 0.5, 0.5, 0.1842], ["N", 0.6667, 0.8333, 0.1842], ["N", 0.5, 0.0, 0.1842], ["N", 0.6667, 0.3333, 0.1842], ["N", 0.8333, 0.6667, 0.1842], ["N", 0.8333, 0.1667, 0.1842], ["Ga", 0.0, 0.5, 0.2269], ["Ga", 0.1667, 0.8333, 0.2269], ["Ga", 0.0, 0.0, 0.2269], ["Ga", 0.1667, 0.3333, 0.2269], ["Ga", 0.3333, 0.6667, 0.2269], ["Ga", 0.3333, 0.1667, 0.2269], ["Ga", 0.5, 0.5, 0.2269], ["Ga", 0.6667, 0.8333, 0.2269], ["Ga", 0.5, 0.0, 0.2269], ["Ga", 0.6667, 0.3333, 0.2269], ["Ga", 0.8333, 0.6667, 0.2269], ["Ga", 0.8333, 0.1667, 0.2269], ["N", 0.1667, 0.6667, 0.2409], ["N", 0.3333, 1.0, 0.2409], ["N", 0.1667, 0.1667, 0.2409], ["N", 0.3333, 0.5, 0.2409], ["N", 0.5, 0.8333, 0.2409], ["N", 0.5, 0.3333, 0.2409], ["N", 0.6667, 0.6667, 0.2409], ["N", 0.8333, 1.0, 0.2409], ["N", 0.6667, 0.1667, 0.2409], ["N", 0.8333, 0.5, 0.2409], ["N", 0.0, 0.8333, 0.2409], ["N", 1.0, 0.3333, 0.2409], ["H", 0.3333, 1.0, 0.2632], ["H", 0.1667, 0.1667, 0.2632], ["H", 0.3333, 0.5, 0.2632], ["H", 0.5, 0.8333, 0.2632], ["H", 0.6667, 0.6667, 0.2632], ["H", 0.6667, 0.1667, 0.2632], ["H", 0.8333, 0.5, 0.2632], ["H", 0.0, 0.8333, 0.2632], ["H", 1.0, 0.3333, 0.2632], ["O", 0.1802, 0.6627, 0.9078], ["Si", 0.8415, 0.7934, 0.9454], ["Si", 0.6494, 0.9925, 0.6671], ["O", 0.0744, 0.4347, 0.7473], ["Sc", 0.8731, 0.8016, 0.8815], ["O", 0.8416, 0.4969, 0.9113], ["O", 0.2958, 0.8684, 0.7264], ["O", 0.8281, 0.2556, 0.8585], ["O", 0.3598, 0.1613, 0.6515], ["O", 0.2054, 0.6153, 0.6999], ["O", 0.15, 0.4562, 0.868], ["O", 0.2191, 0.8181, 0.824], ["O", 0.4927, 0.4865, 0.9562], ["Sc", 0.4618, 0.8165, 0.7209], ["Sc", 0.9601, 0.2042, 0.876], ["Si", 0.6948, 0.2098, 0.781], ["Sc", 0.2112, 0.1899, 0.6801], ["O", 0.5245, 0.9525, 0.8531], ["Si", 0.2143, 0.4009, 0.8409], ["Si", 0.0418, 0.3092, 0.7231], ["O", 0.9093, 0.6175, 0.7485], ["Si", 0.2521, 0.5898, 0.8884], ["O", 0.3271, 0.9746, 0.9068], ["O", 0.7083, 0.8089, 0.9624], ["O", 0.1673, 0.0072, 0.7063], ["O", 0.3943, 0.3078, 0.7967], ["O", 0.0124, 0.4726, 0.9595], ["Sc", 0.5324, 0.7029, 0.9325], ["O", 0.6029, 0.7438, 0.8586], ["O", 0.8248, 0.7349, 0.7068], ["Sc", 0.6357, 0.1546, 0.8429], ["Sc", 0.3246, 0.3676, 0.9269], ["Sc", 0.009, 0.8429, 0.6765], ["O", 0.6401, 0.9686, 0.702], ["O", 0.9866, 0.5033, 0.6549], ["O", 0.5009, 0.0343, 0.9608], ["O", 0.0051, 0.3009, 0.9139], ["O", 0.799, 0.3701, 0.794], ["O", 0.8329, 0.7149, 0.6522], ["Sc", 0.8005, 0.5491, 0.7851], ["Sc", 0.7965, 0.3307, 0.6793], ["Sc", 0.6569, 0.6958, 0.6769], ["O", 0.3436, 0.7117, 0.8642], ["O", 0.1694, 0.8174, 0.9572], ["O", 0.5916, 0.8422, 0.7588], ["Sc", 0.5797, 0.5509, 0.8543], ["Si", 0.0716, 0.6873, 0.816], ["Sc", 0.0032, 0.3899, 0.7877], ["O", 0.3414, 0.0932, 0.8481], ["O", 0.4876, 0.669, 0.7015], ["O", 0.5056, 0.4297, 0.8989], ["O", 0.3327, 0.6968, 0.7584], ["O", 0.2169, 0.3343, 0.6522], ["O", 0.7787, 0.6135, 0.8646], ["O", 0.5008, 0.5498, 0.6529], ["O", 0.892, 0.9109, 0.7764], ["Si", 0.0246, 0.9002, 0.7858], ["Si", 0.8626, 0.6136, 0.715], ["O", 0.387, 0.7088, 0.9616], ["O", 0.5546, 0.2317, 0.9166], ["Sc", 0.3511, 0.1185, 0.7979], ["O", 0.5056, 0.9693, 0.6526], ["O", 0.4718, 0.7631, 0.8118], ["O", 0.9649, 0.7494, 0.8044], ["O", 0.1614, 0.4226, 0.8103], ["Si", 0.0056, 0.3222, 0.9481], ["O", 0.6178, 0.3138, 0.8586], ["Sc", 0.1414, 0.652, 0.7412], ["Si", 0.4635, 0.7155, 0.7779], ["Si", 0.4973, 0.7941, 0.8468], ["Sc", 0.2875, 0.8939, 0.8638], ["O", 0.1452, 0.7861, 0.6543], ["O", 0.9317, 0.317, 0.7015], ["O", 0.0985, 0.8892, 0.8739], ["O", 0.7776, 0.1459, 0.6547], ["O", 0.0174, 0.6691, 0.699], ["O", 0.637, 0.3226, 0.9641], ["Si", 0.2443, 0.9793, 0.7338], ["Si", 0.5141, 0.461, 0.7866], ["O", 0.8303, 0.6486, 0.9617], ["Si", 0.5025, 0.2554, 0.6704], ["O", 0.0684, 0.6001, 0.7871], ["O", 0.7254, 0.7142, 0.9173], ["O", 0.9336, 0.0054, 0.8732], ["O", 0.6794, 0.868, 0.6535], ["Sc", 0.438, 0.2287, 0.8833], ["O", 0.7942, 0.1427, 0.7888], ["O", 0.661, 0.2059, 0.7475], ["O", 0.0499, 0.0203, 0.6552], ["O", 0.9763, 0.9473, 0.9587], ["O", 0.6409, 0.3528, 0.65], ["O", 0.6106, 0.4458, 0.761], ["O", 0.4346, 0.3139, 0.6949], ["O", 0.9864, 0.574, 0.8408], ["Sc", 0.6617, 0.4733, 0.9286], ["O", 0.338, 0.5426, 0.9102], ["O", 0.1855, 0.333, 0.7075], ["O", 0.3653, 0.1204, 0.7503], ["O", 0.121, 0.2355, 0.849], ["O", 0.2595, 0.6249, 0.6503], ["O", 0.3554, 0.1641, 0.9588], ["Sc", 0.8023, 0.0075, 0.7585], ["O", 0.1319, 0.0243, 0.8079], ["Si", 0.1299, 0.6388, 0.6701], ["Sc", 0.3187, 0.5152, 0.6794], ["Sc", 0.555, 0.2878, 0.7293], ["O", 0.9673, 0.1628, 0.7409], ["O", 0.2436, 0.1802, 0.9039], ["Sc", 0.0131, 0.6352, 0.9328], ["Si", 0.5089, 0.1787, 0.9493], ["O", 0.5762, 0.1927, 0.6917], ["O", 0.1565, 0.3347, 0.9597], ["O", 0.6369, 0.5376, 0.8116], ["O", 0.1272, 0.8974, 0.7603], ["O", 0.7474, 0.4562, 0.7061], ["O", 0.5092, 0.8401, 0.9135], ["Sc", 0.1636, 0.9813, 0.9224], ["Sc", 0.365, 0.8468, 0.9345], ["O", 0.5545, 0.1418, 0.8018], ["Sc", 0.1273, 0.0588, 0.8521], ["Sc", 0.8273, 0.4563, 0.8673], ["O", 0.4625, 0.568, 0.7772], ["O", 0.3759, 0.4579, 0.8462], ["O", 0.871, 0.1936, 0.9629], ["O", 0.9696, 0.8002, 0.9205]]}, "structure_after_r2scan": {"lattice_angstrom": [[9.567, 5.524, 0.0], [-9.567, 5.524, 0.0], [0.0, 0.0, 45.779]], "sites_fractional": [["Ga", 0.9958, 0.4986, 0.6131], ["Ga", 0.1634, 0.8272, 0.6131], ["Ga", 0.0041, 0.0027, 0.6149], ["Ga", 0.1707, 0.3331, 0.6137], ["Ga", 0.3234, 0.6621, 0.6121], ["Ga", 0.3323, 0.1648, 0.6112], ["Ga", 0.4958, 0.5049, 0.6137], ["Ga", 0.6652, 0.8337, 0.6122], ["Ga", 0.4963, 0.9953, 0.613], ["Ga", 0.6594, 0.3356, 0.6102], ["Ga", 0.8312, 0.6713, 0.6133], ["Ga", 0.8265, 0.1641, 0.6139], ["N", 0.159, 0.6631, 0.5975], ["N", 0.3302, 0.9949, 0.5993], ["N", 0.1664, 0.1656, 0.5985], ["N", 0.33, 0.5008, 0.5981], ["N", 0.4951, 0.8281, 0.5988], ["N", 0.4937, 0.337, 0.598], ["N", 0.6646, 0.6682, 0.5985], ["N", 0.8354, 0.0021, 0.6], ["N", 0.6621, 0.1668, 0.5987], ["N", 0.8306, 0.5021, 0.5993], ["N", 0.0015, 0.8358, 0.5993], ["N", 0.9974, 0.3302, 0.6011], ["Ga", 0.1658, 0.6665, 0.5557], ["Ga", 0.3328, 0.9987, 0.5564], ["Ga", 0.1662, 0.1664, 0.5563], ["Ga", 0.3332, 0.5001, 0.5562], ["Ga", 0.4992, 0.8321, 0.5563], ["Ga", 0.4987, 0.3345, 0.5558], ["Ga", 0.6662, 0.6666, 0.5563], ["Ga", 0.8345, 0.0005, 0.5569], ["Ga", 0.6661, 0.1663, 0.5562], ["Ga", 0.8337, 0.5013, 0.5564], ["Ga", 0.0005, 0.8341, 0.5568], ["Ga", 0.0, 0.3329, 0.5572], ["N", 0.0, 0.5, 0.5422], ["N", 0.1667, 0.8333, 0.5422], ["N", 0.0, 0.0, 0.5422], ["N", 0.1667, 0.3333, 0.5422], ["N", 0.3333, 0.6667, 0.5422], ["N", 0.3333, 0.1667, 0.5422], ["N", 0.5, 0.5, 0.5422], ["N", 0.6667, 0.8333, 0.5422], ["N", 0.5, 0.0, 0.5422], ["N", 0.6667, 0.3333, 0.5422], ["N", 0.8333, 0.6667, 0.5422], ["N", 0.8333, 0.1667, 0.5422], ["Ga", 0.0, 0.5, 0.4994], ["Ga", 0.1667, 0.8333, 0.4994], ["Ga", 0.0, 0.0, 0.4994], ["Ga", 0.1667, 0.3333, 0.4994], ["Ga", 0.3333, 0.6667, 0.4994], ["Ga", 0.3333, 0.1667, 0.4994], ["Ga", 0.5, 0.5, 0.4994], ["Ga", 0.6667, 0.8333, 0.4994], ["Ga", 0.5, 0.0, 0.4994], ["Ga", 0.6667, 0.3333, 0.4994], ["Ga", 0.8333, 0.6667, 0.4994], ["Ga", 0.8333, 0.1667, 0.4994], ["N", 0.1667, 0.6667, 0.4854], ["N", 0.3333, 1.0, 0.4854], ["N", 0.1667, 0.1667, 0.4854], ["N", 0.3333, 0.5, 0.4854], ["N", 0.5, 0.8333, 0.4854], ["N", 0.5, 0.3333, 0.4854], ["N", 0.6667, 0.6667, 0.4854], ["N", 0.8333, 1.0, 0.4854], ["N", 0.6667, 0.1667, 0.4854], ["N", 0.8333, 0.5, 0.4854], ["N", 0.0, 0.8333, 0.4854], ["N", 1.0, 0.3333, 0.4854], ["Ga", 0.1667, 0.6667, 0.4427], ["Ga", 0.3333, 1.0, 0.4427], ["Ga", 0.1667, 0.1667, 0.4427], ["Ga", 0.3333, 0.5, 0.4427], ["Ga", 0.5, 0.8333, 0.4427], ["Ga", 0.5, 0.3333, 0.4427], ["Ga", 0.6667, 0.6667, 0.4427], ["Ga", 0.8333, 1.0, 0.4427], ["Ga", 0.6667, 0.1667, 0.4427], ["Ga", 0.8333, 0.5, 0.4427], ["Ga", 0.0, 0.8333, 0.4427], ["Ga", 1.0, 0.3333, 0.4427], ["N", 0.0, 0.5, 0.4287], ["N", 0.1667, 0.8333, 0.4287], ["N", 0.0, 0.0, 0.4287], ["N", 0.1667, 0.3333, 0.4287], ["N", 0.3333, 0.6667, 0.4287], ["N", 0.3333, 0.1667, 0.4287], ["N", 0.5, 0.5, 0.4287], ["N", 0.6667, 0.8333, 0.4287], ["N", 0.5, 0.0, 0.4287], ["N", 0.6667, 0.3333, 0.4287], ["N", 0.8333, 0.6667, 0.4287], ["N", 0.8333, 0.1667, 0.4287], ["Ga", 0.0, 0.5, 0.386], ["Ga", 0.1667, 0.8333, 0.386], ["Ga", 0.0, 0.0, 0.386], ["Ga", 0.1667, 0.3333, 0.386], ["Ga", 0.3333, 0.6667, 0.386], ["Ga", 0.3333, 0.1667, 0.386], ["Ga", 0.5, 0.5, 0.386], ["Ga", 0.6667, 0.8333, 0.386], ["Ga", 0.5, 0.0, 0.386], ["Ga", 0.6667, 0.3333, 0.386], ["Ga", 0.8333, 0.6667, 0.386], ["Ga", 0.8333, 0.1667, 0.386], ["N", 0.1667, 0.6667, 0.372], ["N", 0.3333, 1.0, 0.372], ["N", 0.1667, 0.1667, 0.372], ["N", 0.3333, 0.5, 0.372], ["N", 0.5, 0.8333, 0.372], ["N", 0.5, 0.3333, 0.372], ["N", 0.6667, 0.6667, 0.372], ["N", 0.8333, 1.0, 0.372], ["N", 0.6667, 0.1667, 0.372], ["N", 0.8333, 0.5, 0.372], ["N", 0.0, 0.8333, 0.372], ["N", 1.0, 0.3333, 0.372], ["H", 0.3333, 1.0, 0.3497], ["H", 0.1667, 0.1667, 0.3497], ["H", 0.3333, 0.5, 0.3497], ["H", 0.5, 0.8333, 0.3497], ["H", 0.6667, 0.6667, 0.3497], ["H", 0.6667, 0.1667, 0.3497], ["H", 0.8333, 0.5, 0.3497], ["H", 0.0, 0.8333, 0.3497], ["H", 1.0, 0.3333, 0.3497], ["Ga", 0.0054, 0.4984, 0.0006], ["Ga", 0.1679, 0.832, 0.9988], ["Ga", 0.9978, 0.9969, 0.9993], ["Ga", 0.1698, 0.3361, 0.0007], ["Ga", 0.3418, 0.6722, 0.9989], ["Ga", 0.3351, 0.1658, 0.0006], ["Ga", 0.5013, 0.5002, 0.9977], ["Ga", 0.6745, 0.8347, 0.0004], ["Ga", 0.5039, 0.004, 0.0003], ["Ga", 0.6676, 0.3346, 0.0018], ["Ga", 0.8347, 0.6649, 0.0021], ["Ga", 0.8383, 0.1693, 0.0012], ["N", 0.1712, 0.6672, 0.0133], ["N", 0.334, 0.9987, 0.014], ["N", 0.1671, 0.1655, 0.0125], ["N", 0.3375, 0.5027, 0.0132], ["N", 0.5093, 0.8403, 0.0138], ["N", 0.4991, 0.3344, 0.0143], ["N", 0.6663, 0.6628, 0.0144], ["N", 0.8373, 0.0025, 0.0146], ["N", 0.6701, 0.1688, 0.0142], ["N", 0.8376, 0.4988, 0.0139], ["N", 0.0026, 0.8328, 0.0143], ["N", 0.0054, 0.3355, 0.0156], ["Ga", 0.1677, 0.6671, 0.0562], ["Ga", 0.3331, 0.9993, 0.0566], ["Ga", 0.1663, 0.1663, 0.0562], ["Ga", 0.3345, 0.5009, 0.0561], ["Ga", 0.5015, 0.8345, 0.0565], ["Ga", 0.4994, 0.3342, 0.0567], ["Ga", 0.6657, 0.6655, 0.0567], ["Ga", 0.8338, 0.0002, 0.0569], ["Ga", 0.6669, 0.1664, 0.0569], ["Ga", 0.8342, 0.4999, 0.0569], ["Ga", 0.001, 0.8337, 0.0567], ["Ga", 0.0009, 0.3339, 0.0574], ["N", 0.0, 0.5, 0.0707], ["N", 0.1667, 0.8333, 0.0707], ["N", 0.0, 0.0, 0.0707], ["N", 0.1667, 0.3333, 0.0707], ["N", 0.3333, 0.6667, 0.0707], ["N", 0.3333, 0.1667, 0.0707], ["N", 0.5, 0.5, 0.0707], ["N", 0.6667, 0.8333, 0.0707], ["N", 0.5, 0.0, 0.0707], ["N", 0.6667, 0.3333, 0.0707], ["N", 0.8333, 0.6667, 0.0707], ["N", 0.8333, 0.1667, 0.0707], ["Ga", 0.0, 0.5, 0.1135], ["Ga", 0.1667, 0.8333, 0.1135], ["Ga", 0.0, 0.0, 0.1135], ["Ga", 0.1667, 0.3333, 0.1135], ["Ga", 0.3333, 0.6667, 0.1135], ["Ga", 0.3333, 0.1667, 0.1135], ["Ga", 0.5, 0.5, 0.1135], ["Ga", 0.6667, 0.8333, 0.1135], ["Ga", 0.5, 0.0, 0.1135], ["Ga", 0.6667, 0.3333, 0.1135], ["Ga", 0.8333, 0.6667, 0.1135], ["Ga", 0.8333, 0.1667, 0.1135], ["N", 0.1667, 0.6667, 0.1274], ["N", 0.3333, 1.0, 0.1274], ["N", 0.1667, 0.1667, 0.1274], ["N", 0.3333, 0.5, 0.1274], ["N", 0.5, 0.8333, 0.1274], ["N", 0.5, 0.3333, 0.1274], ["N", 0.6667, 0.6667, 0.1274], ["N", 0.8333, 1.0, 0.1274], ["N", 0.6667, 0.1667, 0.1274], ["N", 0.8333, 0.5, 0.1274], ["N", 0.0, 0.8333, 0.1274], ["N", 1.0, 0.3333, 0.1274], ["Ga", 0.1667, 0.6667, 0.1702], ["Ga", 0.3333, 1.0, 0.1702], ["Ga", 0.1667, 0.1667, 0.1702], ["Ga", 0.3333, 0.5, 0.1702], ["Ga", 0.5, 0.8333, 0.1702], ["Ga", 0.5, 0.3333, 0.1702], ["Ga", 0.6667, 0.6667, 0.1702], ["Ga", 0.8333, 1.0, 0.1702], ["Ga", 0.6667, 0.1667, 0.1702], ["Ga", 0.8333, 0.5, 0.1702], ["Ga", 0.0, 0.8333, 0.1702], ["Ga", 1.0, 0.3333, 0.1702], ["N", 0.0, 0.5, 0.1842], ["N", 0.1667, 0.8333, 0.1842], ["N", 0.0, 0.0, 0.1842], ["N", 0.1667, 0.3333, 0.1842], ["N", 0.3333, 0.6667, 0.1842], ["N", 0.3333, 0.1667, 0.1842], ["N", 0.5, 0.5, 0.1842], ["N", 0.6667, 0.8333, 0.1842], ["N", 0.5, 0.0, 0.1842], ["N", 0.6667, 0.3333, 0.1842], ["N", 0.8333, 0.6667, 0.1842], ["N", 0.8333, 0.1667, 0.1842], ["Ga", 0.0, 0.5, 0.2269], ["Ga", 0.1667, 0.8333, 0.2269], ["Ga", 0.0, 0.0, 0.2269], ["Ga", 0.1667, 0.3333, 0.2269], ["Ga", 0.3333, 0.6667, 0.2269], ["Ga", 0.3333, 0.1667, 0.2269], ["Ga", 0.5, 0.5, 0.2269], ["Ga", 0.6667, 0.8333, 0.2269], ["Ga", 0.5, 0.0, 0.2269], ["Ga", 0.6667, 0.3333, 0.2269], ["Ga", 0.8333, 0.6667, 0.2269], ["Ga", 0.8333, 0.1667, 0.2269], ["N", 0.1667, 0.6667, 0.2409], ["N", 0.3333, 1.0, 0.2409], ["N", 0.1667, 0.1667, 0.2409], ["N", 0.3333, 0.5, 0.2409], ["N", 0.5, 0.8333, 0.2409], ["N", 0.5, 0.3333, 0.2409], ["N", 0.6667, 0.6667, 0.2409], ["N", 0.8333, 1.0, 0.2409], ["N", 0.6667, 0.1667, 0.2409], ["N", 0.8333, 0.5, 0.2409], ["N", 0.0, 0.8333, 0.2409], ["N", 1.0, 0.3333, 0.2409], ["H", 0.3333, 1.0, 0.2632], ["H", 0.1667, 0.1667, 0.2632], ["H", 0.3333, 0.5, 0.2632], ["H", 0.5, 0.8333, 0.2632], ["H", 0.6667, 0.6667, 0.2632], ["H", 0.6667, 0.1667, 0.2632], ["H", 0.8333, 0.5, 0.2632], ["H", 0.0, 0.8333, 0.2632], ["H", 1.0, 0.3333, 0.2632], ["O", 0.171, 0.6578, 0.9078], ["Si", 0.8486, 0.8067, 0.9449], ["Si", 0.6493, 0.9914, 0.6669], ["O", 0.0707, 0.4241, 0.7492], ["Sc", 0.8831, 0.8128, 0.8807], ["O", 0.8421, 0.513, 0.9103], ["O", 0.2916, 0.8646, 0.7247], ["O", 0.8202, 0.2623, 0.8593], ["O", 0.3579, 0.1588, 0.6514], ["O", 0.1972, 0.607, 0.6996], ["O", 0.1569, 0.4526, 0.8684], ["O", 0.2268, 0.8329, 0.8212], ["O", 0.4956, 0.497, 0.9566], ["Sc", 0.4609, 0.8189, 0.7205], ["Sc", 0.955, 0.2088, 0.8758], ["Si", 0.7058, 0.2217, 0.7823], ["Sc", 0.2086, 0.1882, 0.6801], ["O", 0.5121, 0.9567, 0.8522], ["Si", 0.218, 0.3942, 0.8414], ["Si", 0.0392, 0.3052, 0.7234], ["O", 0.9098, 0.6091, 0.7478], ["Si", 0.2477, 0.5927, 0.8881], ["O", 0.2951, 0.9574, 0.907], ["O", 0.7145, 0.8214, 0.9618], ["O", 0.1683, 0.0069, 0.7052], ["O", 0.3957, 0.3108, 0.794], ["O", 0.0097, 0.4787, 0.9592], ["Sc", 0.538, 0.7167, 0.9312], ["O", 0.5816, 0.7397, 0.8573], ["O", 0.8225, 0.7306, 0.7069], ["Sc", 0.6243, 0.1644, 0.8459], ["Sc", 0.3254, 0.3836, 0.9276], ["Sc", 0.0058, 0.8411, 0.6764], ["O", 0.6406, 0.9692, 0.7016], ["O", 0.982, 0.4996, 0.6542], ["O", 0.4978, 0.0401, 0.9594], ["O", 0.0052, 0.3107, 0.9136], ["O", 0.8085, 0.3824, 0.7949], ["O", 0.8303, 0.7154, 0.6518], ["Sc", 0.8011, 0.5548, 0.7847], ["Sc", 0.7945, 0.327, 0.6794], ["Sc", 0.6538, 0.6935, 0.6771], ["O", 0.3295, 0.7148, 0.8634], ["O", 0.17, 0.8238, 0.9584], ["O", 0.5885, 0.8472, 0.7587], ["Sc", 0.581, 0.5589, 0.8535], ["Si", 0.0791, 0.6974, 0.815], ["Sc", 0.0172, 0.4014, 0.7907], ["O", 0.3341, 0.103, 0.8481], ["O", 0.4846, 0.671, 0.7007], ["O", 0.513, 0.4535, 0.9001], ["O", 0.3308, 0.6954, 0.7568], ["O", 0.2164, 0.3331, 0.652], ["O", 0.7784, 0.6246, 0.8628], ["O", 0.5, 0.5496, 0.6526], ["O", 0.888, 0.9084, 0.7755], ["Si", 0.0237, 0.9013, 0.7839], ["Si", 0.8601, 0.6091, 0.7147], ["O", 0.3885, 0.715, 0.9609], ["O", 0.5289, 0.2249, 0.9138], ["Sc", 0.3551, 0.1221, 0.7969], ["O", 0.5065, 0.9704, 0.6523], ["O", 0.4597, 0.7669, 0.8108], ["O", 0.9676, 0.7521, 0.8027], ["O", 0.1904, 0.4457, 0.8111], ["Si", 0.0051, 0.3298, 0.9478], ["O", 0.6154, 0.335, 0.858], ["Sc", 0.138, 0.6466, 0.7408], ["Si", 0.4597, 0.719, 0.7774], ["Si", 0.4826, 0.7983, 0.8458], ["Sc", 0.2757, 0.8996, 0.8627], ["O", 0.1402, 0.7825, 0.6538], ["O", 0.9344, 0.3229, 0.7018], ["O", 0.08, 0.8793, 0.8654], ["O", 0.7779, 0.1449, 0.6545], ["O", 0.0129, 0.6651, 0.6978], ["O", 0.6332, 0.3265, 0.9619], ["Si", 0.2418, 0.9757, 0.7328], ["Si", 0.515, 0.4664, 0.7852], ["O", 0.8377, 0.6612, 0.961], ["Si", 0.4995, 0.2506, 0.6708], ["O", 0.079, 0.6073, 0.7868], ["O", 0.7322, 0.725, 0.9171], ["O", 0.9324, 0.0125, 0.8733], ["O", 0.6774, 0.8661, 0.6531], ["Sc", 0.4283, 0.2599, 0.8801], ["O", 0.8095, 0.1575, 0.7877], ["O", 0.6647, 0.2157, 0.7491], ["O", 0.0491, 0.0187, 0.6546], ["O", 0.9831, 0.9586, 0.9595], ["O", 0.6376, 0.345, 0.65], ["O", 0.6142, 0.4554, 0.7597], ["O", 0.4324, 0.3113, 0.6948], ["O", 0.9965, 0.585, 0.8404], ["Sc", 0.6642, 0.4909, 0.9285], ["O", 0.3432, 0.5574, 0.9096], ["O", 0.1841, 0.3333, 0.7074], ["O", 0.3634, 0.114, 0.7501], ["O", 0.0978, 0.2305, 0.8447], ["O", 0.256, 0.6233, 0.6502], ["O", 0.349, 0.1632, 0.959], ["Sc", 0.8013, 0.0105, 0.7584], ["O", 0.1341, 0.0301, 0.8046], ["Si", 0.1237, 0.6348, 0.6701], ["Sc", 0.3142, 0.5133, 0.6797], ["Sc", 0.5546, 0.2883, 0.7296], ["O", 0.9614, 0.1494, 0.737], ["O", 0.2454, 0.197, 0.9058], ["Sc", 0.0133, 0.6462, 0.9326], ["Si", 0.5034, 0.1833, 0.9473], ["O", 0.573, 0.1891, 0.6925], ["O", 0.157, 0.3437, 0.9596], ["O", 0.6342, 0.5419, 0.8107], ["O", 0.1184, 0.8914, 0.7577], ["O", 0.7437, 0.4534, 0.7052], ["O", 0.5104, 0.8524, 0.913], ["Sc", 0.1722, 0.0049, 0.9287], ["Sc", 0.3604, 0.8505, 0.9338], ["O", 0.5644, 0.1532, 0.8032], ["Sc", 0.119, 0.0599, 0.8486], ["Sc", 0.8287, 0.4706, 0.8662], ["O", 0.4636, 0.5742, 0.7766], ["O", 0.3678, 0.4121, 0.8502], ["O", 0.8719, 0.1989, 0.9625], ["O", 0.9812, 0.8214, 0.92]]}, "definitions": "The barrier for holes is the channel's valence edge less the insulator's, and that for electrons is the insulator's conduction edge less the channel's. By our own rule, the glass's valence edge passes over one filled level for every 20 anions, which in oxides usually puts it 0.2 to 0.7 eV under the highest, and with nitrogen can put it further. Its conduction edge passes over up to as many empty levels that are spread over fewer than ten atoms.", "run_times": ["r²SCAN and HSE06 on the channel's crystal (4 atoms): 11 s on 16 vCPUs (Intel Xeon).", "melt, quench and vibrations of the glass with PET-MAD, 6 runs (108 atoms): 976 to 2,361 s each on 4 vCPUs (AMD EPYC, Intel Xeon).", "r²SCAN relaxation of the glass in the DFT code, 6 runs (108 atoms): 105 to 557 s each on 16 vCPUs (AMD EPYC, Intel Xeon).", "levels of the glass in the DFT code, once with HSE06 and twice with dielectric-dependent PBE0, 6 runs (108 atoms): 223 to 431 s each on 16 vCPUs (AMD EPYC).", "melt and quench of the insulator on the channel with PET-MAD, 10 runs (293 atoms): 768 to 1,494 s each on 16 vCPUs (AMD EPYC, Intel Xeon).", "r²SCAN relaxation of the stack in the DFT code, 10 runs (383 atoms): 377 to 1,167 s each on 16 vCPUs (AMD EPYC, Intel Xeon)."]}